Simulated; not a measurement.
{"formula": "Na2YOsO6", "space_group": "P2_1/c", "property": "Bader charges", "method": {"name": "r²SCAN, with Bader's analysis of the density", "program": "our DFT code", "known_error": "In our tests on over 100 crystals, our DFT code's and VASP's mean charges of an element differed by 0.01 e in the median, and by about 0.3 e at most, in perchlorates, where our DFT code's match a calculation with all the electrons."}, "notes": ["A Bader charge is not an oxidation state: in a salt it's usually smaller, and in an alloy it also counts how the atoms share the space.", "Our own script averages the atoms' charges, and gives any maximum of the density on a bond between two like atoms of a non-metal or metalloid to those atoms.", "Electrons between the atoms, as in an electride, count as an atom's unless the density has a maximum there.", "The values leave out spin–orbit coupling.", "The remaining notes are on the crystal's structure and ground state.", "Without a U, r²SCAN can turn an insulating oxide or halide with moments into a metal.", "The magnetic orders were compared without spin–orbit coupling, which is strong on Os, and can change which is lowest.", "r²SCAN can give a metal moments that are too large, or that the real one lacks, and can choose the wrong order."], "caution": "The crystal's structure or ground state is in some doubt; see the notes after the results.", "values": {"mean_charges_e": {"Na": 0.89, "Y": 2.23, "Os": 2.82, "O": -1.14}, "mean_basin_volumes_Å3": {"Na": 8.3, "Y": 12.4, "Os": 9.3, "O": 14.5}}, "structure": {"cell": {"a": 5.554, "b": 5.678, "c": 9.66, "beta": 124.61}, "sites": [["Na", "4e", 0.2599, 0.0413, 0.7499], ["Y", "2a", 0, 0, 0], ["Os", "2d", 0.5, 0, 0.5], ["O", "4e", 0.1855, 0.0263, 0.2734], ["O", "4e", 0.2702, 0.6838, 0.0439], ["O", "4e", 0.3709, 0.2273, 0.049]], "relaxed_in": "r²SCAN", "starting_structure": "a calculated one from the Alexandria database"}, "ground_state": {"method": "r²SCAN", "program": "our DFT code", "energy_above_hull_meV_per_atom": 18, "magnetic_order": "antiferromagnetic", "kind_of_order_is_decided_in_this_method": false}, "notes_on_the_results": {"notes": ["The remaining notes are on the crystal's structure and ground state.", "The magnetic order is undecided, since the lowest states are too close to rank with confidence."]}, "run_times": {"this_property": ["Our DFT code, r²SCAN single point with Bader charges (40 atoms, 240 k-points, spin-polarised): 3.1 min on 16 vCPUs (Intel Xeon)."]}}